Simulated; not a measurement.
{"series": "an adatom's exchange into the top layer, as the crystal changes (dopant: Sb; its sublattice: anion sites; face: (110); cover: none)", "what_changes": "the crystal", "about": "These values are gathered from the members' own records, and the series may have further members that aren't given here. A pair of members is compared in the methods that have both. The methods disagree on it if two put it in opposite orders, each by more than any stated margin, and it's otherwise too close to tell if one is within that margin. Signs are counted likewise. A percentage is null where the mean size is within the margin. Agreement between methods doesn't show that they're right.", "quantities": [{"quantity": "the barrier from the lowest earlier minimum on the surface to the saddle, in eV"}, {"quantity": "the largest rise on the whole way from the reactants to the products, any desorption included, in eV"}, {"quantity": "the reaction energy, in eV", "methods_and_checks": ["Plane-wave PAW DFT on slabs in the DFT code, with no zero-point terms. A learned potential proposed the structures, r²SCAN+rVV10 converged them, and any other method is a single point on those. This sort of step hasn't been checked against measurements. Where 17 of our saddles' energies from the gas were set against experiments, mostly for small molecules on silicon and metals, r²SCAN+rVV10 was off by 0.38 eV on average (70% of their mean size), and too low in 16. On the same structures the error was 0.30 eV (55%) in rev-vdW-DF2, 0.28 eV (51%) in RPBE. RPBE has no dispersion term, so can put a state that dispersion binds, as it does a large adsorbed molecule, far too high. The methods' agreement is therefore also counted without it."], "members": [{"member": "AlAs", "note": "Its own record lists a doubt. ", "r²SCAN+rVV10": 0.53, "HSE06-D3(BJ)": 0.52, "rev-vdW-DF2": 0.52, "RPBE": 0.5}, {"member": "GaAs", "note": "Its own record lists a doubt. ", "r²SCAN+rVV10": 0.44, "HSE06-D3(BJ)": 0.45, "rev-vdW-DF2": 0.46, "RPBE": 0.47}, {"member": "InAs", "r²SCAN+rVV10": 0.32, "HSE06-D3(BJ)": 0.29, "rev-vdW-DF2": 0.34, "RPBE": 0.32}, {"member": "InP", "r²SCAN+rVV10": 0.34, "HSE06-D3(BJ)": 0.32, "rev-vdW-DF2": 0.31, "RPBE": 0.36}], "agreement": {"margin": 0.03, "all methods but RPBE": {"on_each_member's_sign": {"agree": 4, "disagree": 0}, "on_each_pair's_order": {"agree": 5, "disagree": 0, "too_close_to_tell": 1}}, "all methods": {"on_each_member's_sign": {"agree": 4, "disagree": 0}, "on_each_pair's_order": {"agree": 4, "disagree": 0, "too_close_to_tell": 2}}, "HSE06-D3(BJ) against r²SCAN+rVV10": {"on_each_member's_sign": {"agree": 4, "disagree": 0}, "on_each_pair's_order": {"agree": 5, "disagree": 0, "too_close_to_tell": 1}, "mean_difference": -0.0125, "mean_absolute_difference_as_percent_of_the_mean_size": 4.3, "mean_absolute_difference_in_changes_between_members_as_percent_of_their_mean_size": 17.8}, "rev-vdW-DF2 against r²SCAN+rVV10": {"on_each_member's_sign": {"agree": 4, "disagree": 0}, "on_each_pair's_order": {"agree": 5, "disagree": 0, "too_close_to_tell": 1}, "mean_difference": 0.0, "mean_absolute_difference_as_percent_of_the_mean_size": 4.9, "mean_absolute_difference_in_changes_between_members_as_percent_of_their_mean_size": 24.7}, "RPBE against r²SCAN+rVV10": {"on_each_member's_sign": {"agree": 4, "disagree": 0}, "on_each_pair's_order": {"agree": 4, "disagree": 0, "too_close_to_tell": 2}, "mean_difference": 0.005, "mean_absolute_difference_as_percent_of_the_mean_size": 4.9, "mean_absolute_difference_in_changes_between_members_as_percent_of_their_mean_size": 27.4}}}]}